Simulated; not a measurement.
{"formula": "Li2(OH)Cl", "space_group": "Pnma", "property": "orbital make-up of the electronic states", "method": {"name": "r²SCAN, with Löwdin's projections of the states", "program": "our DFT code", "known_error": "In our tests on 61 crystals, our DFT code and VASP agreed within 0.05 eV on a centre and 1 point on a share nine times in ten, but another choice of orbitals often changes a share by 10 to 60% of itself, and typically moves a centre by 0.1 eV, or by 0.3 for an early metal's d and 0.7 for a metal's p."}, "notes": ["Our DFT code projects the states on free atoms' orbitals, made orthogonal by Löwdin's method, and our own script averages over energy, so counts and shares are approximate.", "A shell's centre is the mean energy of the middle 80% of its filled states, over all its element's atoms, and its marks are the means around their 10% and 90% points. Its count includes its share of the bonds, so a formally empty shell has one too.", "What a shell has below the lowest energy that is counted, as in the 2s bands of N, O and F, is left out, so its count can be short.", "Energies are from the valence-band top, and states are counted down to −12 eV. A shell may have gaps between its marks, so its centre is a mean and needn't be a level. Weight in a distant band can pull a mark far out, and the centre too.", "The shares of the highest filled and the lowest empty state are means over any states that are degenerate with them. Those within 0.3 eV can differ, since a flatter band nearby can outweigh that state.", "The remaining notes are on the crystal's structure and ground state.", "The gap in r²SCAN is typically 20 to 30% too narrow, by our tests."], "caution": "Some of these results are doubtful; see the notes after them.", "values": {"filled_shells": {"O 2p": {"electrons_per_atom": 5.3, "centre_eV": -1.43, "lower_mark_eV": -4.2, "upper_mark_eV": -0.1}, "H 1s": {"electrons_per_atom": 0.3, "centre_eV": -4.16, "lower_mark_eV": -4.2, "upper_mark_eV": -3.8}, "Cl 3p": {"electrons_per_atom": 5.8, "centre_eV": -1.13, "lower_mark_eV": -1.8, "upper_mark_eV": -0.4}}, "shares_within_0.3_eV_of_the_valence_band_top_percent": {"O 2p": 79, "Cl 3p": 19, "the rest": 2}, "shares_within_0.3_eV_of_the_conduction_band_bottom_percent": {"H 1s": 4, "O 2p": 1, "Cl 3p": 1, "the rest": 93}, "shares_of_the_highest_filled_state_percent": {"O 2p": 90, "Cl 3p": 8, "the rest": 2}, "shares_of_the_lowest_empty_state_percent": {"H 1s": 4, "O 2p": 1, "the rest": 95}}, "structure": {"cell": {"a": 9.619, "b": 5.398, "c": 5.665}, "sites": [["Li", "8d", 0.1189, 0.0002, 0.0654], ["O", "4c", 0.4792, 0.25, 0.3889], ["H", "4c", 0.4447, 0.25, 0.2288], ["Cl", "4c", 0.2969, 0.25, 0.8854]], "relaxed_in": "r²SCAN", "starting_structure": "a calculated one from the Materials Project"}, "ground_state": {"method": "r²SCAN", "program": "our DFT code", "energy_above_hull_meV_per_atom": 2, "magnetic_order": "none"}, "notes_on_the_results": {"notes": ["The rest of the states lies in shells that aren't named, such as most elements' outer s, or in no orbital, as between the atoms. At the conduction-band bottom it is so large that the named shells are a poor description. Most metals' empty p shells aren't projected on, so their neighbours' counts and shares take in part of that weight."]}, "run_times": {"this_property": ["Our DFT code, r²SCAN single point with density of states (20 atoms, 75 k-points, 660-point k-mesh for the density of states): 14 s on 16 vCPUs (Intel Xeon)."]}}